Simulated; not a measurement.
{"formula": "RbInBr2", "space_group": "P4/mmm", "property": "orbital make-up of the electronic states", "method": {"name": "r²SCAN+rVV10, with Löwdin's projections of the states", "program": "our DFT code", "known_error": "In our tests on 61 crystals, our DFT code and VASP agreed within 0.05 eV on a centre and 1 point on a share nine times in ten, but another choice of orbitals often changes a share by 10 to 60% of itself, and typically moves a centre by 0.1 eV, or by 0.3 for an early metal's d and 0.7 for a metal's p."}, "notes": ["Our DFT code projects the states on free atoms' orbitals, made orthogonal by Löwdin's method, and our own script averages over energy, so counts and shares are approximate.", "A shell's centre is the mean energy of the middle 80% of its filled states, over all its element's atoms, and its marks are the means around their 10% and 90% points. Its count includes its share of the bonds, so a formally empty shell has one too.", "Energies are from the valence-band top, and states are counted down to −17 eV. A shell may have gaps between its marks, so its centre is a mean and needn't be a level. Weight in a distant band can pull a mark far out, and the centre too.", "The shares of the highest filled and the lowest empty state are means over any states that are degenerate with them. Those within 0.3 eV can differ, since a flatter band nearby can outweigh that state.", "The rest of the states lies in shells that aren't named, such as most elements' outer s, or in no orbital, as between the atoms. Most metals' empty p shells aren't projected on, so their neighbours' counts and shares take in part of that weight.", "These states are calculated without spin–orbit coupling, which would split Br 4p, In 5p and Rb 4p.", "The remaining notes are on the crystal's structure and ground state.", "The gap of a halide in r²SCAN+rVV10 is typically 25 to 35% too narrow, by our tests."], "values": {"filled_shells": {"Rb 4p": {"electrons_per_atom": 6.0, "centre_eV": -10.68, "lower_mark_eV": -10.8, "upper_mark_eV": -10.6}, "In 5s": {"electrons_per_atom": 1.9, "centre_eV": -3.14, "lower_mark_eV": -4.9, "upper_mark_eV": -0.7}, "In 5p": {"electrons_per_atom": 0.8, "centre_eV": null, "lower_mark_eV": null, "upper_mark_eV": -1.7}, "Br 4p": {"electrons_per_atom": 5.6, "centre_eV": -2.72, "lower_mark_eV": -3.8, "upper_mark_eV": -1.9}}, "shares_within_0.3_eV_of_the_valence_band_top_percent": {"Br 4p": 48, "In 5s": 47, "In 5p": 4, "the rest": 1}, "shares_within_0.3_eV_of_the_conduction_band_bottom_percent": {"In 5p": 85, "Br 4p": 3, "In 5s": 1, "the rest": 12}, "shares_of_the_highest_filled_state_percent": {"Br 4p": 51, "In 5s": 48, "the rest": 1}, "shares_of_the_lowest_empty_state_percent": {"In 5p": 88, "the rest": 12}}, "structure": {"cell": {"a": 4.733, "c": 6.676}, "sites": [["Rb", "1a", 0, 0, 0], ["In", "1d", 0.5, 0.5, 0.5], ["Br", "1b", 0, 0, 0.5], ["Br", "1c", 0.5, 0.5, 0]], "relaxed_in": "r²SCAN+rVV10", "starting_structure": "a calculated one from the Open Quantum Materials Database"}, "ground_state": {"method": "r²SCAN+rVV10", "program": "our DFT code", "energy_above_hull_meV_per_atom": 51, "magnetic_order": "none"}, "notes_on_the_results": {"notes": ["Part of In 5p lies far down, among the s bands, which pull its lower mark down to −14.9 eV, and can pull its centre too, which comes out at −4.39 eV, so neither is given as a value.", "The highest energy at which Rb 4p holds most of the states is −10.59 eV, and the next band begins 5.35 eV above that."]}, "run_times": {"this_property": ["Our DFT code, r²SCAN+rVV10 single point with density of states (4 atoms, 144 k-points, 1,296-point k-mesh for the density of states): 21 s on 4 vCPUs (Intel Xeon)."]}}